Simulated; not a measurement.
{"formula": "CaZrSi2O7", "space_group": "C2", "property": "point defect", "of": {"defect": "O vacancy", "site": ["O", "2b", 0, 0.2338, 0.5]}, "method": {"name": "HSE06 supercell at one k-point, with the atoms held where r²SCAN left them after a search in PBEsol, and corrected for its size", "program": "VASP 6.6.1, with our DFT code for the band gap and the permittivities, and pydefect 0.10.1 for the correction", "known_error": "Seven anion vacancies' levels were 0.5 eV from measured ones on average."}, "notes": ["Only the nearest neighbours are listed, so longer bonds may be left out.", "The remaining notes are on the crystal's structure and ground state.", "The gap in r²SCAN is typically 20 to 30% too narrow, by our tests."], "caution": "Some of these results are doubtful; see the notes after them.", "structure": {"cell": {"a": 6.855, "b": 8.675, "c": 4.69, "beta": 101.52}, "sites": [["Ca", "2a", 0, 0, 0], ["Zr", "2a", 0, 0.6084, 0], ["Si", "4c", 0.2132, 0.2858, 0.4186], ["O", "2b", 0, 0.2338, 0.5], ["O", "4c", 0.1247, 0.7929, 0.2802], ["O", "4c", 0.1909, 0.4469, 0.2366], ["O", "4c", 0.235, 0.6464, 0.7872]], "relaxed_in": "r²SCAN", "starting_structure": "a measured one from the Crystallography Open Database"}, "values": {"host_band_gap_eV": 6.59, "stable_charges": [2, 0], "further_charges_may_be_stable": true, "transition_levels": [{"charges": "+2/0", "above_valence_band_eV": 4.08, "below_conduction_band_eV": 2.51}]}, "ground_state": {"method": "r²SCAN", "program": "our DFT code", "energy_above_hull_meV_per_atom": 9, "magnetic_order": "none"}, "notes_on_the_results": {"notes": ["Charges from +2 to 0 were calculated, in a supercell of 88 atoms whose images lie 10.5 Å apart. There, at one mean-value k-point, away from Γ, VASP relaxed ten defect structures with PBEsol, and then, with r²SCAN, the best at each charge that the defect held. A relaxation stops, often at its first step in the second functional, once it is predicted to gain under 4 meV more in the first or 8 meV in the second, and that gain is counted. One that runs out of steps may have up to 50 meV left. The size correction (after Kumagai and Oba) uses a static permittivity of 8.8 to 15.3 by axis. Of three sites it is on the one that is lowest at a charge of +2, by 0.68 and 2.25 eV in PBEsol. Its other charges were started only there, and on another site its levels may differ. Of the four sites that O has, only three were calculated.", "VASP then ran HSE06 on four of the defect's structures and on the perfect cell, with the atoms held. Those are the states that were stable in r²SCAN or might become so, and the hybrid hasn't tested any other charge. The valence-band top is the perfect cell's highest level, moved by r²SCAN's step from its k-point to the true top, and the gap of 6.6 eV is HSE06's by our DFT code.", "As the Fermi level rises through the gap, the defect's charge goes from +2 to 0. (+2/0) lies 4.08 eV above the valence-band top and 2.51 eV below the conduction-band bottom. It takes more than one electron at once (negative U), and there the charge +1 lies 1.39 eV higher. No negative state was found to be stable in the gap.", "Counting from the valence-band top, the study from r²SCAN's energies, in the same gap, has (+2/0) at 3.98 eV.", "At a charge of +2, one Si atom nearby moves 1.0 Å away from the site, and then has 4 O at 1.59 to 1.77 Å, while one other Si atom moves 1.0 Å away from the site. At a charge of 0, its 2 nearest Si (at first 1.65 Å away) move about 0.3 Å inwards.", "No run was made at a negative charge, since the search stops where PBEsol shows no level of the defect's own for more electrons, so such a state isn't ruled out.", "HSE06 often makes so wide a gap too narrow, by a few tenths of an eV or, in the widest, by over 2 eV, so levels may lie further from one edge or both than is given, and one just inside the true gap may be missed."]}, "run_times": {"this_property": ["Our DFT code, r²SCAN single point (11 atoms, 75 k-points): 9 s on 4 vCPUs (AMD EPYC).", "Our DFT code, HSE06 single point with band energies (11 atoms, 36 k-points, bands at 3 k-points): 34 s on 16 vCPUs (AMD EPYC).", "Our DFT code, r²SCAN single point with band energies (11 atoms, 144 k-points, bands at 4 k-points): 11 s on 4 vCPUs (AMD EPYC).", "Our DFT code, r²SCAN DFPT Γ-point phonons, permittivity and Born charges with their ground state (11 atoms, 75 k-points, further k-points of its own for the field's response): 24 s on 16 vCPUs (AMD EPYC).", "pydefect, finite-size charge corrections, 18 runs: 2 to 6 s each on 4 vCPUs, summing to 54 s.", "Its runs, timed or not, include those on the perfect crystal, and the semilocal search for the defect's structures."]}}